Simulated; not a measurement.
{"formula": "NaCaScF6", "space_group": "P4_2nm", "property": "effective masses", "method": {"name": "r²SCAN without spin–orbit coupling or phonons, as the bare bands' conductivity masses, averaged over each edge's carriers at 300 K", "program": "The DFT code and BoltzTraP2 26.3.1"}, "notes": ["A carrier's mass is the harmonic mean over directions.", "The distance to the next band is the least at one k-point, among the states within 0.1 eV of the edge.", "A density-of-states mass gives the effective density of states at 300 K, and can lie under the conductivity mass where a band isn't parabolic.", "The remaining notes are on the crystal's structure and ground state.", "The gap of a halide in r²SCAN is typically 25 to 35% too narrow, by our tests."], "caution": "Some of these results are doubtful; see the notes after them.", "values": {"electron_mass_mₑ": 22, "electron_masses_by_direction_mₑ": {"in the ab plane": 18, "along c": 42}, "electron_density_of_states_mass_mₑ": 9.4, "effective_density_of_conduction_states_at_300_K_per_cm3": 7.3e+20, "conduction_bottom_at": "Γ", "distance_to_the_next_conduction_band_eV": 0.0, "hole_mass_mₑ": 6.3, "hole_masses_by_direction_mₑ": {"in the ab plane": 6.0, "along c": 7.0}, "hole_density_of_states_mass_mₑ": 5.5, "effective_density_of_valence_states_at_300_K_per_cm3": 3.2e+20, "valence_top_at": "Γ", "distance_to_the_next_valence_band_eV": 0.0}, "structure": {"cell": {"a": 5.051, "c": 10.167}, "sites": [["Na", "2a", 0, 0, 0], ["Ca", "2a", 0, 0, 0.3312], ["Sc", "2a", 0, 0, 0.6656], ["F", "4c", 0.1846, 0.1846, 0.5143], ["F", "4c", 0.1884, 0.1884, 0.8145], ["F", "4c", 0.2165, 0.2165, 0.1695]], "relaxed_in": "r²SCAN", "starting_structure": "a calculated one from the Alexandria database"}, "ground_state": {"method": "r²SCAN", "program": "dft", "energy_above_hull_meV_per_atom": 25, "magnetic_order": "none"}, "notes_on_the_results": {"on_the_method": {"known_error": "We have no test on bands as narrow as its electrons' and holes', whose masses depend strongly on the functional, and whose real carriers often hop as small polarons."}}, "run_times": {"this_property": ["r²SCAN single point with band energies, 2 runs (18 atoms, 75 k-points): 24 s (bands at 13 k-points) and 30 s (bands at 30 k-points) on 4 vCPUs (Intel Xeon).", "r²SCAN single point with band energies, 3 runs (18 atoms, 75 k-points): from 9 s (bands at 84 k-points) to 34 s (bands at 320 k-points) on 16 vCPUs, summing to 71 s.", "BoltzTraP2, band interpolation and Boltzmann transport (18 atoms, 15 bands, 107 irreducible k-points): 7 s on 4 vCPUs (Intel Xeon).", "Together these used 23 vCPU-minutes."]}}